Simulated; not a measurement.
{"formula": "Sr4Pd3Ga", "space_group": "Pmm2", "property": "optical response and colour of a metal", "method": {"name": "r²SCAN", "program": "dft", "known_error": "In our tests on 21 metals, its reflectance near 633 nm missed the measured one by 4 percentage points in the median, but by 19 to 28 in copper, TiN and AuAl₂, and in an earlier test by 38 in VN."}, "notes": ["The spectrum is that of independent particles, without local fields or spin–orbit coupling. The free electrons' damping isn't calculated, but taken as 0.1 eV. The transitions between bands are smeared by 0.1 eV, and their lifetimes, which would smooth peaks and dips, are left out.", "A reflectance is a flat surface's at normal incidence, and the colour is that of its mirror reflection in daylight. They and ε are means over polarisations. The film is free-standing and has that mean ε, and the sunlight is AM1.5G. The sphere is far smaller than the wavelength, and a value for a range is a mean over photon energy. The dip is the lowest clear local minimum from 390 to 750 nm, and its place is only rough.", "The lowest plasmon is taken as the first energy at which ε₁ rises through zero with an ε₂ under 2, or under 5 if that zero is sharp. The strongest peak of energy loss can lie far higher."], "structure": {"cell": {"a": 4.389, "b": 4.483, "c": 11.61}, "sites": [["Sr", "1a", 0, 0, 0], ["Sr", "1b", 0, 0.5, 0.2976], ["Sr", "1c", 0.5, 0, 0.5145], ["Sr", "1d", 0.5, 0.5, 0.7776], ["Pd", "1a", 0, 0, 0.7183], ["Pd", "1b", 0, 0.5, 0.5735], ["Pd", "1c", 0.5, 0, 0.1976], ["Ga", "1d", 0.5, 0.5, 0.0943]], "relaxed_in": "r²SCAN", "starting_structure": "a calculated one from the Alexandria database"}, "values": {"unscreened_plasma_energy_of_free_electrons_eV": 2.99, "least_unscreened_plasma_energy_over_polarisations_eV": 1.91, "polarisation_of_plasmon_and_onset": "along b", "lowest_plasmon_eV": 6.77, "interband_onset_eV": null, "reflectance_percent": {"450 nm": 42, "550 nm": 52, "633 nm": 54, "650 nm": 54}, "permittivity_at_633_nm": {"ε1": -3.5, "ε2": 12}, "dip_in_reflectance": {"wavelength_nm": 420, "reflectance_percent": 39}, "interband_ε2": {"0.5 eV": 51, "0.75 eV": 36, "1 eV": 23, "1.25 eV": 13, "1.5 eV": 15, "2 eV": 12, "3 eV": 7.4, "5 eV": 2.8}, "plasmonic_quality_−ε1/ε2_at_633_nm": 0.28, "colour_CIELAB": {"L*": 77, "a*": -1, "b*": 10, "C*": 10}, "sunlight_absorbed_by_an_opaque_piece_percent": 46, "daylight_through_a_10_nm_film_percent": 40, "width_of_hyperbolic_range_eV": 0.0, "absorption_of_a_small_sphere_in_water_um2_per_um3": {"400 to 700 nm": 28, "700 to 1350 nm": 8.2}, "mean_interband_ε2_from_800_to_2500_nm": 25}, "ground_state": {"method": "r²SCAN", "program": "dft", "energy_above_hull_meV_per_atom": 33, "magnetic_order": "none"}, "notes_on_the_results": {"notes": ["The free electrons' plasma energy is 2.99 eV (3.1 along a, 3.7 along b and 1.9 along c). The plasmon is given for light polarised along b, where the crystal conducts best. That polarisation's ε₁ first rises through zero at 5.45 eV, but with an ε₂ of 2.2 that is too damped to count as a plasmon. With such a loss a zero counts only if its width is under a fifth of its energy, and this one's width is 4.82 eV. The lowest zero that is sharp, or has little loss, is the plasmon at 6.77 eV. By axis, the lowest plasmons are: none under 8 eV (a zero at 1.49 eV is too damped) along a, 6.77 eV (a zero at 5.45 eV is too damped) along b and 6.97 eV (a zero at 0.23 eV is too damped) along c.", "For light polarised along b, the ε₂ of the transitions between bands is already over 1 at 0.3 eV, the lowest energy that is looked at, so no onset is given. A clear window, in which it stays under 1 just above the plasmon, is looked for only where the plasmon lies under 5 eV.", "At 633 nm, by axis, ε is 1.8 + 12i along a, −8.9 + 11i along b and −3.4 + 15i along c. Depending on the polarisation, it reflects 42% along a, 65% along b and 54% along c, a contrast of 23 points.", "Between 0.5 and 5 eV, a small sphere of it in water absorbs with its most prominent peak at 4.92 eV, where its cross-section for each volume is 110 μm² per μm³ and ε is −1.6 + 3.3i for the polarisation that absorbs most. The sphere's plasmon needs ε₁ near −3.5 and a small ε₂.", "From 1.15 eV to 2.07 eV, ε₁ is negative for one polarisation and positive for another, and that is the widest of several such stretches. But to count as hyperbolic it has to be larger in size than ε₂ in both, and no such range is 0.05 eV wide. Within that stretch it comes nearest at 1.32 eV, where ε is −2.9 + 10i along a, −12 + 14i along b and 6.6 + 15i along c."]}, "run_times": {"this_property": ["r²SCAN single point with independent-particle optics (8 atoms, 288 k-points, 144-point k-mesh for the optics, 153 bands, k·p interpolation between the k-points): 2.3 min on 4 vCPUs (AMD EPYC)."]}}